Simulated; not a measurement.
{"formula": "Ca3Au4Sn", "space_group": "R-3m", "property": "plasma frequency and Fermi velocity", "method": {"name": "r²SCAN", "program": "The DFT code and BoltzTraP2 26.3.1", "known_error": "In our tests on 28 metals, its plasma frequencies missed the measured ones by 13% in the median and were mostly too high, most of all in the magnets Fe and FeSn, at 1.7 and 2.6 times the measured."}, "notes": ["BoltzTraP2 interpolated the bands from 826 irreducible k-points. The sums over the Fermi surface are at 300 K, without spin–orbit coupling. The plasma frequency is Drude's, unscreened. All electrons are taken to have one mean free path λ, which isn't calculated. Correlations that make electrons heavier are left out."], "structure": {"cell": {"a": 5.027, "c": 24.759}, "sites": [["Ca", "3a", 0, 0, 0], ["Ca", "6c", 0, 0, 0.2446], ["Au", "6c", 0, 0, 0.1214], ["Au", "6c", 0, 0, 0.3736], ["Sn", "3b", 0, 0, 0.5]], "relaxed_in": "r²SCAN", "starting_structure": "a calculated one from the Alexandria database"}, "values": {"plasma_frequency_eV": 4.03, "rms_fermi_velocity_1e5_m_per_s": 5.67, "resistivity_times_mean_free_path_1e-16_ohm_m2": 18.8, "lowest_plasma_frequency_eV": 3.8, "highest_plasma_frequency_eV": 4.14, "resistivity_times_mean_free_path_along_best_axis_1e-16_ohm_m2": 17.8, "resistivity_times_mean_free_path_along_worst_axis_1e-16_ohm_m2": 21.3}, "ground_state": {"method": "r²SCAN", "program": "dft", "energy_above_hull_meV_per_atom": 85, "magnetic_order": "none"}, "notes_on_the_results": {"notes": ["The plasma frequency is 4.14 eV in the ab plane and 3.80 along c, with a root mean square of 4.03. On their own k-mesh, these sums have 0.44 states per eV and atom at the Fermi level.", "The resistivity times λ is 17.8 × 10⁻¹⁶ Ω m² in the ab plane and 21.3 along c, with a harmonic mean of 18.8."]}, "run_times": {"this_property": ["r²SCAN single point with band energies (8 atoms, 256 k-points, bands at 58 k-points): 19 s on 4 vCPUs (AMD EPYC).", "r²SCAN single point with band energies, 6 runs (8 atoms, 256 k-points): from 11 s (bands at 290 k-points) to 18 s (bands at 826 k-points) on 16 vCPUs (AMD EPYC), summing to 82 s.", "BoltzTraP2, band interpolation and Boltzmann transport, 4 runs (8 atoms, 5 bands): from 4 s (290 irreducible k-points) to 11 s (826 irreducible k-points) on 4 vCPUs (AMD EPYC), summing to 26 s.", "Together these used 25 vCPU-minutes."]}}